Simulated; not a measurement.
{"formula": "Sr2SnS4", "space_group": "Ama2", "property": "Mössbauer parameters", "of": {"nucleus": "119Sn"}, "method": {"name": "r²SCAN+rVV10", "program": "dft", "known_error": "In our tests its isomer shifts missed 27 measured ones by 0.12 mm/s on average, and its splittings were typically a quarter off, and too large for tin(II)."}, "notes": ["The parameters are for atoms at rest. Velocities are for the γ ray of 23.87 keV. The splitting has the sign of eQVzz, for the excited level's tabulated quadrupole moment Q of −132 mb (Stone, IAEA, INDC(NDS)-0833, 2021).", "The isomer shift is against CaSnO₃ or SnO₂, from the density at the nucleus by a straight line that is fitted to the measured shifts of 27 sites. How well it ranks similar crystals hasn't been tested.", "Spin–orbit coupling is left out, which can move the gradients at and beside Sn. In our tests it moved some heavy elements' by next to nothing, and Bi's in Bi₂Se₃ by over half.", "The remaining notes are on the crystal's structure and ground state.", "The gap in r²SCAN+rVV10 is typically 20 to 30% too narrow, by our tests."], "values": {"sites": {"Sn": {"isomer_shift_mm_per_s": 1.29, "quadrupole_splitting_mm_per_s": -0.34, "Vzz_1e21_V_per_m2": 3.97, "asymmetry": 0.52, "Vzz_axis": "towards a neighbouring S"}}}, "structure": {"cell": {"a": 9.985, "b": 10.314, "c": 7.267}, "sites": [["Sr", "4a", 0, 0, 0], ["Sr", "4b", 0.25, 0.1912, 0.4606], ["Sn", "4b", 0.25, 0.2773, 0.9727], ["S", "4b", 0.25, 0.0701, 0.8145], ["S", "4b", 0.25, 0.4396, 0.7381], ["S", "8c", 0.0547, 0.2741, 0.165]], "relaxed_in": "r²SCAN+rVV10", "starting_structure": "a measured one from the Crystallography Open Database"}, "ground_state": {"method": "r²SCAN+rVV10", "program": "dft", "energy_above_hull_meV_per_atom": 20, "magnetic_order": "none"}, "notes_on_the_results": {"notes": ["By Löwdin's projections, Sn's valence shell holds 1.12 s and 1.99 p electrons, of which the p orbital along the axis of Vzz holds 0.65 electrons, and the two across it 0.67 each on average. These counts move charge from anions to cations, so they compare only between sites with like neighbours, and to about 0.03 electron. In our tests an imbalance of under 0.2 electron followed the gradient poorly. In a few test crystals an s electron was worth about +3.6 mm/s of shift, and a p electron −0.4."]}, "run_times": {"this_property": ["r²SCAN+rVV10 single point with electric field gradients (14 atoms, 108 k-points): 25 s on 4 vCPUs (AMD EPYC).", "r²SCAN+rVV10 single point (14 atoms, 108 k-points): 39 s on 4 vCPUs (AMD EPYC).", "Together these used 4.3 vCPU-minutes."]}}